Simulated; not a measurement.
{"formula": "Ba5P", "space_group": "P4/mmm", "property": "magnetic ground state among collinear orders", "method": {"name": "r²SCAN", "program": "dft", "known_error": "On metals with no moment on V to Ni or in an f shell in our tests, it told rightly whether a magnet has a net moment or is an antiferromagnet in 4 of 7, gave moments to 7 of 18 that have no magnetic order, and made weak magnets' moments several times too large. Its competing phases and elements may have used any of our builds. Put on one zero, their energies agreed within 0.13 meV per atom in nine of ten, but about one magnetic run in fifty ended in another state."}, "notes": ["The moments are spins alone, and a site's is that within a sphere whose radius is about 0.4 of its atom's shortest bond.", "A label such as Ba1 counts that element's sites, in the structure's order."], "caution": "Some of these results are doubtful; see the notes after them.", "structure": {"cell": {"a": 4.116, "c": 18.736}, "sites": [["Ba", "1a", 0, 0, 0], ["Ba", "2g", 0, 0, 0.4114], ["Ba", "2h", 0.5, 0.5, 0.1962], ["P", "1d", 0.5, 0.5, 0.5]], "relaxed_in": "r²SCAN", "starting_structure": "a calculated one from the Alexandria database"}, "values": {"magnetic_order": "antiferromagnetic", "kind_of_order_is_decided_in_this_method": true, "net_moment_μB_per_formula_unit": 0.0, "site_moments_μB": {"Ba1": [0.05, -0.05], "Ba2": [0.04, -0.04], "Ba3": [0.08, -0.08]}}, "ground_state": {"method": "r²SCAN", "program": "dft", "energy_above_hull_meV_per_atom": 67}, "notes_on_the_results": {"notes": ["By their coarse meshes of k-points, the list's energies can be several meV off.", "Spins are parallel out to 11.12 Å, and opposed in all of the Ba3–Ba3 pairs at 11.39 Å and in none of the Ba1–Ba1 pairs at 11.64 Å. The spins form (001) layers 3.7 to 11.4 Å apart, three up and three down. Only some starts reach its moments, and DFT often gives such a metal moments that the real one lacks, so this one's may not be real.", "This is the lowest state found from seven collinear starts. The list's distances and energies, per magnetic atom, are from rougher runs with fewer k-points, on the structure relaxed from parallel spins. With the two compared states relaxed and with the full k-points, this state lies 4.0 meV per magnetic atom below parallel spins. Most of the moment lies outside the spheres of the atoms that count as magnetic, so these energies aren't couplings between those atoms' spins. The atoms that count as magnetic here are 3/5 of the Ba."]}}